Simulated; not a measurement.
{"subject": "SnO₂ with Ta on 4.17% of the Sn sites (1.1×10²¹ cm⁻³)", "series": ["Dopants on 4.17% of the Sn sites of SnO₂ (1.1×10²¹ cm⁻³)", "Ta on Sn in SnO₂"], "host": {"name": "SnO₂", "space_group": "P4_2/mnm", "conventional_vectors_ang": {"a": [4.759, 0.0, 0.0], "b": [0.0, 4.759, 0.0], "c": [0.0, 0.0, 3.201]}, "about": "Its lattice was relaxed beforehand in our DFT code, with r²SCAN.", "conduction_edge_at": "Γ", "valence_edge_at": "Γ"}, "cell": {"about": "One neutral dopant in a periodic cell with the undoped lattice, so the dopants form an ordered array, all of them substitutional, with no pairs, clusters or compensating defects. It doesn't show whether so much can be dissolved, or how much of it would be active in a real sample. In particular, one neutral dopant can't form a negative DX centre by taking another's electron.", "formula": "Sn23O48Ta", "nearest_dopants_apart_ang": 9.5, "vectors_ang": [[0.0, 9.519, 0.0], [-9.519, 0.0, 0.0], [4.759, 4.759, 9.603]]}, "structure": {"method": "r²SCAN in VASP 6.6.1 (our patched build), on a k-mesh of 3×3×3, through Γ, with our own optimiser. PBEsol first relaxed 6 starts with no symmetry in a cell of 72 atoms: the dopant on its site, with its neighbours moved out or in, with a bond broken in either of two ways, and shaken. r²SCAN then relaxed the lowest few there, each with the symmetry that it nearly had, and the best once more with no symmetry and a bond stretched. A form with less symmetry is taken only if it's lower by about 0.03 eV. In r²SCAN, a dopant whose valence differs from the replaced atom's began with a moment, and unless one is given lost it, or was lower without it. A hybrid's own relaxation, which wasn't run, might trap a carrier that this leaves free.", "site": "Sn site, beside 6 O", "point_group": "mmm", "keeps_the_site's_symmetry": true, "dopant's_move_ang": 0.0, "bonds_ang": ["O 1.993", "O 1.993", "O 1.993", "O 1.993", "O 2.004", "O 2.004"], "the_replaced_atom's_bonds_ang": ["O 2.058", "O 2.058", "O 2.067", "O 2.067", "O 2.067", "O 2.067"], "atoms_near_the_dopant_ang": ["Ta 0.000 0.000 0.000", "O -0.909 0.909 1.524", "O -0.909 0.909 -1.524", "O 0.909 -0.909 1.524", "O 0.909 -0.909 -1.524", "O 1.417 1.417 0.000", "O -1.417 -1.417 0.000", "Sn 0.000 0.000 -3.213", "Sn 0.000 0.000 3.213", "O -3.308 1.458 0.000", "O -1.458 3.308 0.000", "O 1.458 -3.308 0.000", "O 3.308 -1.458 0.000", "Sn 2.386 2.386 1.604", "Sn 2.386 2.386 -1.604", "Sn -2.386 -2.386 1.604", "Sn -2.386 -2.387 -1.604", "Sn -2.392 2.392 1.596", "Sn -2.392 2.392 -1.596", "Sn 2.392 -2.392 1.596", "Sn 2.392 -2.392 -1.596", "O 1.444 1.444 -3.185", "O -1.444 -1.444 3.185", "O -1.444 -1.444 -3.185", "O 1.444 1.444 3.185"]}, "lattice_strain": {"method": "r²SCAN in VASP 6.6.1 (our patched build): the doped cell's stress, less the undoped cell's and corrected for the plane waves' cutoff and the forces left on its atoms, over the host's stiffness. This is the strain that would free the cell, to first order, averaged over the dopant's orientations. It includes the free carriers' own effect. The bands below are at the undoped lattice, and the gap's further change is the undoped host's under this strain, in r²SCAN.", "known_error": "Against measured lattices, for 17 dopants in Si, Ge, diamond, GaAs, GaSb and two oxides, the median error in the strain over the dopants' density was 0.25 Å³, or 9%, with every sign right, which passed our check. In those oxides, Nb's in SrTiO₃ was 1% too large, and Sn's in In₂O₃ 37% too small. It has no layered host.", "mean_linear_strain_percent": 0.205, "by_axis_percent": {"across c": 0.213, "along c": 0.188}, "linear_strain_over_the_dopants'_density_ang3": 1.78, "gap's_further_change_eV": -0.071}, "bands": {"method": "Each method is a self-consistent run in VASP 6.6.1 (our patched build) on the structure above, with a Gaussian smearing of 0.08 eV and no spin–orbit coupling. Our own script unfolds its orbitals by projecting them on the host's Bloch states. A doped cell's band edge is where most of the weight of the host's edge state has gone, so the dopant's own states may lie in the gap beyond it. Where the dopant splits degenerate states, an edge or valley is the mean of those that fold onto one k-point of the cell. Changes are from the same cell with no dopant, and an edge's own shift is against the mean potential at the cores of the host's atoms beyond the dopant's neighbours. A share on an atom is that of the weight within all the atoms' spheres. Carriers count as free where over half of their orbital (or 35%, if that gives a whole number of them) lies on the host's few states nearest the edge, or nearly all on its nearest dozen, and the edge itself holds some. Two filled orbitals that share one such state evenly count as one. The plane waves reach 430 eV, with the PAW files O_GW, Sn_d and Ta_pv. The undoped host's Fermi surface for that many carriers comes from fine k-meshes of its primitive cell, in the same method, at 0 K, and gives the rigid bands' values. The unfolded band's shift and slope at one pair of k-points then give the values with the dopant, and those with the same carriers in a uniform background in its place. Those points lie away from the array's Bragg planes, on HSE06's surface for the nearest of 0.5, 1, 2 or 3 carriers in the cell. An ordered array also slows an orbital just by mixing in the host's states that it folds nearby, as a random alloy wouldn't. So the slope is divided by that which the same mixture of up to 14 of the nearest would have in the rigid bands. The Fermi level and the edges keep the array's repulsion between those states, except among nearly level ones, whose mean is taken. The optical mass is ne²/ε₀ωp², with ωp unscreened, so a measured plasma edge lies lower by about √ε∞. It has no enhancement by phonons. None of these functionals has the carriers' dynamical screening, which narrows a real doped crystal's gap, and only the hybrid has part of their exchange. The absorption edge is the lowest vertical transition that the carriers don't block, whether or not it's allowed, with no excitons or band tails. The band that holds no carriers is taken to shift as its edge does. The array folds host states near the conduction edge onto each other, and the dopant's self-consistent potential mixes them. The scattering potential is the root-mean-square matrix element between those that first become nearly level, about 1.50 eV from the edge and 0.65 Å⁻¹ apart, times the cell's volume. Where a second band is nearly level at the same wavevector, the mean includes the element with it too, which may be zero by symmetry. In the Born approximation the rate of scattering between them goes as its square. It isn't a mobility, and says nothing of scattering between other states. It's left out where the dopant mixes them strongly with further levels. Levels are from the doped cell's valence edge, and their ranges are over the k-points that were run. The dopant's own are the states with over a quarter of their weight on it, within the energies that were looked at.", "known_error": "The masses missed our check against measured plasma energies: for 10 pairs of host and dopant, HSE06's median error was 32%, and the meta-GGAs' 19 to 34%. In HSE06, Mo in In₂O₃ got no mass, and counts as a miss. P in Ge was within 1%, Sn in In₂O₃ about 10% too light, C in GaAs 45% too heavy, and Nb in SrTiO₃ 65% too light. Two labs' masses for Al in ZnO themselves differ by a factor of 1.8. The rise of the absorption edge, or of the Fermi level over the valence edge, missed our check: for 10 donors in oxides and GaN, HSE06's was always above the measured one, by a median of 0.24 eV, or 82%, and the meta-GGAs' by 0.23 to 0.29 eV. It had the right order in 39 of the 41 pairs of one lab's samples that differ by over 0.05 eV. The gap's narrowing by carriers missed our check: for Si in β-Ga₂O₃ and Zn in GaAs, HSE06 gave only about 12% of that inferred from measurements, and the meta-GGAs about 5%. In our tests on F in ZnO and Al in Si, a cutoff of 620 eV with finer grids moved the meta-GGAs' change of gap, Fermi level and mass by at most 1%. For Al in 54 atoms of Si, a finer k-mesh moved HSE06's by 3%, 1% and under 1%. The array's shape matters. For 147 dopants in two shapes of cell, scaled to one concentration, r²SCAN's change of gap differed by a median of 0.012 eV (28% of it), and for one in ten by over 0.04 eV, or more than its own size. Between two shapes of cell, for 120 donors and acceptors in r²SCAN, the dopant's effect on the Fermi level differed by a median of 0.006 eV (2% of its depth), and for one in ten by over 0.04 eV (9%). Its effect on the mass differed by under 4% of the mass for nine in ten.", "HSE06, a screened hybrid": {"k_mesh": "2×2×2, shifted off Γ", "spin": "It was run without spin.", "outcome": "Each dopant gives 1 free electron to the host's conduction band, or 1.1×10²¹ cm⁻³.", "undoped_gap_eV": 2.828, "gap_change_eV": 0.011, "conduction_edge": {"shift_eV": -0.029, "weight_kept_percent": 97, "on_the_dopant_percent": 1.0}, "valence_edge": {"shift_eV": -0.041, "weight_kept_percent": 99, "on_the_dopant_percent": 0.0}, "free_electrons": {"with_the_dopant": {"fermi_level_above_the_conduction_edge_eV": 1.303, "fermi_level_above_the_valence_edge_eV": 4.143, "absorption_edge's_rise_eV": 1.505, "optical_mass_in_electron_masses": 0.392, "unscreened_plasma_energy_eV": 2.01}, "undoped_in_a_uniform_background": {"gap_change_eV": -0.113, "fermi_level_above_the_conduction_edge_eV": 1.356, "absorption_edge's_rise_eV": 1.434, "optical_mass_in_electron_masses": 0.377, "unscreened_plasma_energy_eV": 2.05}, "undoped_with_rigid_bands": {"fermi_level_above_the_conduction_edge_eV": 1.317, "absorption_edge's_rise_eV": 1.507, "optical_mass_in_electron_masses": 0.386, "optical_mass_by_axis": {"across c": 0.416, "along c": 0.338}, "unscreened_plasma_energy_eV": 2.03, "states_at_the_fermi_level_per_eV_cm3": 1.7e+21}}, "band_at_the_fermi_surface": {"slope_over_the_undoped_band's": 0.98, "with_only_the_seven_nearest_put_down_to_the_array": 0.98, "with_the_array's_own_slowing": 0.97, "weight_kept_percent": 97, "on_the_dopant_percent": 0.6, "mostly_in_its_shell": "d", "on_the_replaced_atom_when_undoped_percent": 2.3}, "scattering_potential_for_electrons_eV_ang3": 72.0, "dopant's_own_levels": [{"shell": "d", "lies": "in the conduction band", "mean_eV": 4.58, "range_eV": [4.55, 4.6], "filled_percent": 0, "on_the_dopant_percent": 60}, {"shell": "d", "lies": "in the conduction band", "mean_eV": 5.67, "range_eV": [5.47, 5.81], "filled_percent": 0, "on_the_dopant_percent": 69}], "energies_looked_at_eV": [-1.2, 6.3], "notes": ["The dopant's effect on the Fermi level's depth is uncertain, as another method's note shows."]}, "r²SCAN, a meta-GGA": {"k_mesh": "4×4×4, shifted off Γ", "spin": "It was run without spin.", "outcome": "Each dopant gives 1 free electron to the host's conduction band, or 1.1×10²¹ cm⁻³.", "undoped_gap_eV": 1.787, "gap_change_eV": 0.119, "conduction_edge": {"shift_eV": 0.074, "weight_kept_percent": 97, "on_the_dopant_percent": 1.1}, "valence_edge": {"shift_eV": -0.045, "weight_kept_percent": 99, "on_the_dopant_percent": 0.0}, "free_electrons": {"with_the_dopant": {"fermi_level_above_the_conduction_edge_eV": 1.24, "fermi_level_above_the_valence_edge_eV": 3.146, "absorption_edge's_rise_eV": 1.55, "optical_mass_in_electron_masses": 0.422, "unscreened_plasma_energy_eV": 1.94}, "undoped_in_a_uniform_background": {"gap_change_eV": -0.007, "fermi_level_above_the_conduction_edge_eV": 1.297, "absorption_edge's_rise_eV": 1.481, "optical_mass_in_electron_masses": 0.404, "unscreened_plasma_energy_eV": 1.98}, "undoped_with_rigid_bands": {"fermi_level_above_the_conduction_edge_eV": 1.293, "absorption_edge's_rise_eV": 1.484, "optical_mass_in_electron_masses": 0.405, "optical_mass_by_axis": {"across c": 0.435, "along c": 0.356}, "unscreened_plasma_energy_eV": 1.98, "states_at_the_fermi_level_per_eV_cm3": 1.8e+21}, "rigid_bands'_change_with_spin_orbit_coupling": {"fermi_level's_depth_eV": -0.001, "optical_mass_percent": 0}}, "band_at_the_fermi_surface": {"slope_over_the_undoped_band's": 0.96, "with_only_the_seven_nearest_put_down_to_the_array": 0.96, "with_the_array's_own_slowing": 0.95, "weight_kept_percent": 97, "on_the_dopant_percent": 0.7, "mostly_in_its_shell": "d", "on_the_replaced_atom_when_undoped_percent": 2.2}, "dopant's_own_levels": [{"shell": "d", "lies": "in the conduction band", "mean_eV": 3.43, "range_eV": [3.36, 3.58], "filled_percent": 0, "on_the_dopant_percent": 60}, {"shell": "d", "lies": "in the conduction band", "mean_eV": 4.49, "range_eV": [4.03, 4.77], "filled_percent": 0, "on_the_dopant_percent": 61}], "energies_looked_at_eV": [-1.2, 5.4], "notes": ["The dopant's effect on the Fermi level's depth is uncertain. Against the uniform background it's -0.06 eV by the sampled k-points, but -0.11 eV by the two cells' own k-meshes, of a depth of 1.24 eV."]}, "TASK, a meta-GGA made for band gaps": {"k_mesh": "4×4×4, shifted off Γ", "spin": "It was run without spin.", "outcome": "Each dopant gives 1 free electron to the host's conduction band, or 1.1×10²¹ cm⁻³.", "undoped_gap_eV": 2.653, "gap_change_eV": 0.108, "conduction_edge": {"shift_eV": 0.062, "weight_kept_percent": 97, "on_the_dopant_percent": 1.2}, "valence_edge": {"shift_eV": -0.046, "weight_kept_percent": 99, "on_the_dopant_percent": 0.0}, "free_electrons": {"with_the_dopant": {"fermi_level_above_the_conduction_edge_eV": 1.164, "fermi_level_above_the_valence_edge_eV": 3.925, "absorption_edge's_rise_eV": 1.466, "optical_mass_in_electron_masses": 0.43, "unscreened_plasma_energy_eV": 1.92}, "undoped_in_a_uniform_background": {"gap_change_eV": -0.021, "fermi_level_above_the_conduction_edge_eV": 1.215, "absorption_edge's_rise_eV": 1.388, "optical_mass_in_electron_masses": 0.412, "unscreened_plasma_energy_eV": 1.96}, "undoped_with_rigid_bands": {"fermi_level_above_the_conduction_edge_eV": 1.21, "absorption_edge's_rise_eV": 1.403, "optical_mass_in_electron_masses": 0.413, "optical_mass_by_axis": {"across c": 0.442, "along c": 0.366}, "unscreened_plasma_energy_eV": 1.96, "states_at_the_fermi_level_per_eV_cm3": 1.8e+21}}, "band_at_the_fermi_surface": {"slope_over_the_undoped_band's": 0.96, "with_only_the_seven_nearest_put_down_to_the_array": 0.96, "with_the_array's_own_slowing": 0.94, "weight_kept_percent": 97, "on_the_dopant_percent": 0.6, "mostly_in_its_shell": "s", "on_the_replaced_atom_when_undoped_percent": 2.3}, "dopant's_own_levels": [{"shell": "d", "lies": "in the conduction band", "mean_eV": 4.14, "range_eV": [4.08, 4.31], "filled_percent": 0, "on_the_dopant_percent": 60}, {"shell": "d", "lies": "in the conduction band", "mean_eV": 5.12, "range_eV": [4.69, 5.32], "filled_percent": 0, "on_the_dopant_percent": 62}], "energies_looked_at_eV": [-1.2, 6.3], "notes": ["The dopant's effect on the Fermi level's depth is uncertain. Against the uniform background it's -0.05 eV by the sampled k-points, but -0.13 eV by the two cells' own k-meshes, of a depth of 1.16 eV."]}, "LAK, a meta-GGA made for gaps and bonding": {"k_mesh": "4×4×4, shifted off Γ", "spin": "It was run without spin.", "outcome": "Each dopant gives 1 free electron to the host's conduction band, or 1.1×10²¹ cm⁻³.", "undoped_gap_eV": 2.197, "gap_change_eV": 0.112, "conduction_edge": {"shift_eV": 0.07, "weight_kept_percent": 97, "on_the_dopant_percent": 1.2}, "valence_edge": {"shift_eV": -0.042, "weight_kept_percent": 99, "on_the_dopant_percent": 0.0}, "free_electrons": {"with_the_dopant": {"fermi_level_above_the_conduction_edge_eV": 1.201, "fermi_level_above_the_valence_edge_eV": 3.51, "absorption_edge's_rise_eV": 1.505, "optical_mass_in_electron_masses": 0.426, "unscreened_plasma_energy_eV": 1.93}, "undoped_in_a_uniform_background": {"gap_change_eV": -0.002, "fermi_level_above_the_conduction_edge_eV": 1.253, "absorption_edge's_rise_eV": 1.443, "optical_mass_in_electron_masses": 0.407, "unscreened_plasma_energy_eV": 1.97}, "undoped_with_rigid_bands": {"fermi_level_above_the_conduction_edge_eV": 1.25, "absorption_edge's_rise_eV": 1.442, "optical_mass_in_electron_masses": 0.408, "optical_mass_by_axis": {"across c": 0.438, "along c": 0.358}, "unscreened_plasma_energy_eV": 1.97, "states_at_the_fermi_level_per_eV_cm3": 1.8e+21}}, "band_at_the_fermi_surface": {"slope_over_the_undoped_band's": 0.96, "with_only_the_seven_nearest_put_down_to_the_array": 0.95, "with_the_array's_own_slowing": 0.94, "weight_kept_percent": 95, "on_the_dopant_percent": 1.5, "mostly_in_its_shell": "d", "on_the_replaced_atom_when_undoped_percent": 2.3}, "dopant's_own_levels": [{"shell": "d", "lies": "in the conduction band", "mean_eV": 3.73, "range_eV": [3.67, 3.91], "filled_percent": 0, "on_the_dopant_percent": 59}, {"shell": "d", "lies": "in the conduction band", "mean_eV": 4.73, "range_eV": [4.31, 4.9], "filled_percent": 0, "on_the_dopant_percent": 63}], "energies_looked_at_eV": [-1.2, 5.8], "notes": ["The dopant's effect on the Fermi level's depth is uncertain. Against the uniform background it's -0.05 eV by the sampled k-points, but -0.12 eV by the two cells' own k-meshes, of a depth of 1.20 eV."]}, "agreement": "The methods agree on the number of free carriers. At the undoped lattice the gap widens in HSE06, r²SCAN, TASK and LAK. Against the rigid bands', the optical mass changes by no more than 8% in HSE06, r²SCAN, TASK and LAK."}, "repeat_in_a_second_code": {"method": "This case was drawn to be run in PBEsol in both VASP and Quantum ESPRESSO 7.5 (PseudoDojo's norm-conserving potentials, at 90 Ry), on the same structure and k-points. That tests the programs and potentials, and not the functional or our unfolding, since both take VASP's weights. Nor are these strains predictions, as the atoms aren't at rest in PBEsol.", "gap_change_eV": {"VASP": 0.131, "Quantum ESPRESSO": 0.133, "difference_percent": 2}, "conduction_band's_slope_over_the_undoped_one's": {"VASP": 0.96, "Quantum ESPRESSO": 0.959, "difference_percent": 0}, "scattering_potential_for_electrons_eV_ang3": {"VASP": 57, "Quantum ESPRESSO": 61, "difference_percent": 7}, "linear_strain_over_the_dopants'_density_ang3": {"VASP": 1.53, "Quantum ESPRESSO": 1.31, "difference_percent": -14}}, "run_times": ["PBEsol bands of the doped cell in Quantum ESPRESSO (72 atoms): 1,293 s on 32 vCPUs (Intel Xeon).", "PBEsol bands of the undoped cell in Quantum ESPRESSO (72 atoms): 652 s on 32 vCPUs (Intel Xeon)."]}